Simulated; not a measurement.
{"formula": "Zn8Si", "space_group": "I4/mmm", "property": "electric field gradients and quadrupole couplings", "method": {"name": "r²SCAN", "program": "dft", "known_error": "In our tests on 74 crystals, 83 quadrupole couplings of various elements lay typically 10% from the measured ones, and within 25% four times in five, though small ones can be far off."}, "caution": "Some of these results are doubtful; see the notes after them.", "structure": {"cell": {"a": 8.24, "c": 3.837}, "sites": [["Zn", "8h", 0.3328, 0.3328, 0], ["Zn", "8i", 0.3349, 0, 0], ["Si", "2a", 0, 0, 0]], "relaxed_in": "r²SCAN", "starting_structure": "a calculated one from the Alexandria database"}, "values": {"sites": null}, "ground_state": {"method": "r²SCAN", "program": "dft", "energy_above_hull_meV_per_atom": 114, "magnetic_order": "none"}, "notes_on_the_results": {"notes": ["The gradients are for atoms at rest. Vzz is the tensor's principal value of largest size, in 10²¹ V/m², and η its asymmetry. C_Q is the size of eQVzz/h, for ⁶⁷Zn, which has spin 5/2 and Q = +122 mb (Stone, IAEA, INDC(NDS)-0833, 2021). A site's number counts its element's sites in the structure's order. None is given as a value, since a gradient at Zn didn't settle.", "At Zn1, Vzz = −0.44 at right angles to c and η = 0.40, so ⁶⁷Zn has C_Q = 1.31 MHz and its highest NQR line at 0.381 MHz. A coarser mesh of k-points changes it by 18%.", "The gradient at Zn2 didn't settle, since its Vzz of about −0.20 changes by 0.10 on a coarser mesh of k-points.", "Vzz at other sites: Si −0.86.", "At another element's site that isn't called unsure, a coarser mesh of k-points may change the gradient by up to a quarter, or by 0.04 × 10²¹ V/m² where it is small."]}, "run_times": {"this_property": ["r²SCAN single point with electric field gradients (9 atoms, 3,000 k-points): 21 s on 16 vCPUs (Intel Xeon).", "r²SCAN single point with electric field gradients (9 atoms, 1,536 k-points): 28 s on 4 vCPUs (Intel Xeon).", "Together these used 7.5 vCPU-minutes."]}}